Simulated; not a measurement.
{"formula": "TiO2", "space_group": "Pbcn", "property": "electric field gradients and quadrupole couplings", "method": {"name": "r²SCAN", "program": "dft", "known_error": "In our tests on 74 crystals, 83 quadrupole couplings of various elements lay typically 10% from the measured ones, and within 25% four times in five, though small ones can be far off."}, "notes": ["The gradients are for atoms at rest. Vzz is the tensor's principal value of largest size. A coupling is the size of eQVzz/h, for the isotope's tabulated quadrupole moment Q (Stone, IAEA, INDC(NDS)-0833, 2021).", "The remaining notes are on the crystal's structure and ground state.", "A real form can lie above another if it is made at high pressure or temperature. DFT can also misrank two forms, as r²SCAN puts rutile above anatase, and hcp Co above bcc.", "In a wide-gap oxide of Ti, V, Nb, Ta, Mo or W, the gap in r²SCAN is typically 0 to 15% below the measured edge of absorption, by our tests."], "values": {"sites": {"Ti": {"Vzz_1e21_V_per_m2": 2.93, "asymmetry": 0.3, "Vzz_axis": "along b", "isotope": "49Ti", "quadrupole_coupling_size_MHz": 17.5, "highest_NQR_line_MHz": 3.72}, "O": {"Vzz_1e21_V_per_m2": -2.96, "asymmetry": 0.56, "isotope": "17O", "quadrupole_coupling_size_MHz": 1.83, "highest_NQR_line_MHz": 0.521}}}, "measured": ["Measured on TiO2 (P42/mnm): field gradient asymmetry 0.19 (for Ti, at room temperature, by nuclear magnetic resonance, on a powder).", "Measured on TiO2 (I41/amd): quadrupole coupling 4.79 MHz (for Ti, for ⁴⁹Ti, at room temperature, by nuclear magnetic resonance, on a powder)."], "structure": {"cell": {"a": 4.545, "b": 5.514, "c": 4.894}, "sites": [["Ti", "4c", 0, 0.1757, 0.25], ["O", "8d", 0.2289, 0.1182, 0.5809]], "relaxed_in": "r²SCAN", "starting_structure": "a measured one from the Crystallography Open Database"}, "ground_state": {"method": "r²SCAN", "program": "dft", "energy_above_hull_meV_per_atom": 8, "magnetic_order": "none"}, "notes_on_the_results": {"notes": ["The remaining notes are on the crystal's structure and ground state.", "The crystal lies 8 meV per atom above another structure of this formula, a measured one (COD 7206075) in space group I4_1/amd."]}, "run_times": {"this_property": ["r²SCAN single point with electric field gradients (12 atoms, 300 k-points): 6 s on 4 vCPUs (AMD EPYC)."]}}